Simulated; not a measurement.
{"formula": "Cs2CoCrSe4", "space_group": "Fddd", "property": "magnetic ground state among collinear orders", "method": {"name": "r²SCAN+rVV10", "program": "dft", "known_error": "On metals of V to Ni other than oxides and halides in our tests, it told rightly whether a magnet has a net moment or is an antiferromagnet in 82 of 96, made strong magnets' net moments 14% too large on average, and gave moments to 13 of 22 that have no magnetic order. Its competing phases and elements may have used any of our builds. Put on one zero, their energies agreed within 0.13 meV per atom in nine of ten, but about one magnetic run in fifty ended in another state."}, "notes": ["The moments are spins alone, and a site's is that within a sphere whose radius is about 0.4 of its atom's shortest bond.", "Plain r²SCAN's moments in the antiferromagnetic metals that we tested were about right where the measured ones are large, but 1 to 2 μB too high where those are about 2 μB or less. Plain r²SCAN also gives moments, small or large, to many metals that have no magnetic order.", "Without a U, r²SCAN+rVV10 can turn an insulating sulfide or selenide with moments into a metal, as r²SCAN did GaV₄S₈ in our tests, though most such metals had no gap in HSE06 either."], "caution": "Some of these results are doubtful; see the notes after them.", "structure": {"origin_choice": 2, "cell": {"a": 5.829, "b": 13.961, "c": 25.048}, "sites": [["Cs", "16g", 0.125, 0.125, 0.4472], ["Co", "8a", 0.125, 0.125, 0.125], ["Cr", "8b", 0.125, 0.125, 0.625], ["Se", "32h", 0.1205, 0.2818, 0.9265]], "relaxed_in": "r²SCAN+rVV10", "starting_structure": "a calculated one from the Alexandria database"}, "values": {"magnetic_order": "antiferromagnetic", "kind_of_order_is_decided_in_this_method": true, "net_moment_μB_per_formula_unit": 0.0, "site_moments_μB": {"Co": [2.28, -2.28], "Cr": [2.19, -2.19], "Se": [0.14, -0.14]}, "list_of_orders": [{"order": "spins opposed in half of the Co–Cr pairs at 2.97 Å, half at 6.89 Å and 3/4 of the Co–Co pairs at 7.32 Å", "energy_meV_per_magnetic_atom": -13.5}, {"order": "spins opposed in half of the Co–Cr pairs at 2.97 Å, half at 6.89 Å and 1/4 of the Co–Co pairs at 7.32 Å", "energy_meV_per_magnetic_atom": -13.5}, {"order": "the ground state's order (spins opposed in all of the Co–Cr pairs at 2.97 Å and all at 6.89 Å)", "energy_meV_per_magnetic_atom": -10.3}, {"order": "parallel spins", "energy_meV_per_magnetic_atom": 0}, {"order": "Co opposed to Cr (spins opposed in all of the Co–Cr pairs at 2.97 Å and all at 6.89 Å)", "energy_meV_per_magnetic_atom": 42}]}, "ground_state": {"method": "r²SCAN+rVV10", "program": "dft", "energy_above_hull_meV_per_atom": 29}, "notes_on_the_results": {"notes": ["By their coarse meshes of k-points, the list's energies can be several meV off.", "Spins are opposed in all of the Co–Cr pairs at 2.91 Å. The spins form alternating (110) layers, 2.7 Å apart.", "This is the lowest state found from 15 collinear starts. The list's distances and energies, per Co or Cr atom, are from rougher runs with fewer k-points, on the structure relaxed from parallel spins. With the two compared states relaxed and with the full k-points, this state lies 22 meV per Co or Cr atom below parallel spins. The order that is lowest in the list ends 5.1 meV per Co or Cr atom above this one. The list leaves out further states, from −5.4 up.", "By our own fit to the orders' energies, the couplings compete. So a non-collinear order, which this search leaves out, may be lower.", "In its magnetic order, a distortion shifts atoms by up to 0.01 Å, which is averaged out in the structure that is given."]}}